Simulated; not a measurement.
{"formula": "Ag2InGaTe4", "space_group": "I-4", "property": "lattice thermal conductivity", "of": {"temperature_K": 600}, "method": {"name": "the phonons' Boltzmann equation with three-phonon, four-phonon and isotope scattering, and wave-like tunnelling between branches, on forces from r²SCAN+rVV10", "program": "The DFT code, phono3py 4.13 and FourPhonon 1.3, with our own scripts for the force constants", "known_error": "In our tests near 300 K, some in PBEsol, crystals that were too anharmonic for this method or had imaginary modes came out at 0.3 to 4 times the measured value."}, "notes": ["In and Ga are ordered here on sites with like surroundings, over which a real sample may mix them at random. The conductivity is the ordered model's. Scattering by disorder is left out, so the disordered alloy's may be several times lower, above all where it mixes unlike masses.", "An element's sites are numbered in the order in which the structure lists them.", "Wavevectors q are in the reciprocal axes of the conventional cell.", "The values leave out spin–orbit coupling.", "The remaining notes are on the crystal's structure and ground state.", "r²SCAN+rVV10 puts Cu's and Ag's filled d levels too high, so such a compound's gap is typically 0.6 to 1.1 eV too narrow, and can close.", "With spin–orbit coupling a gap in r²SCAN+rVV10 is usually too narrow, so it needn't be nearer the real one than the gap without."], "caution": "Some of these results are doubtful; see the notes after them.", "values": {"conductivity_W_per_m_K": null}, "structure": {"cell": {"a": 6.398, "c": 12.418}, "sites": [["Ag", "2a", 0, 0, 0], ["Ag", "2c", 0, 0.5, 0.25], ["In", "2b", 0, 0, 0.5], ["Ga", "2d", 0, 0.5, 0.75], ["Te", "8g", 0.2373, 0.2573, 0.8697]], "relaxed_in": "r²SCAN+rVV10", "starting_structure": "a calculated one from the Materials Project"}, "ground_state": {"method": "r²SCAN+rVV10", "program": "dft", "energy_above_hull_meV_per_atom": 2, "magnetic_order": "none"}, "notes_on_the_results": {"notes": ["The conductivity isn't settled, since in displacements as large as thermal motion's at 600 K the cubic forces are 32.3% of the harmonic ones, and we trust force constants of the lattice at rest only up to 30%. The fitted force constants give no imaginary phonon.", "Its phonons' widths are on average 10.4% of their frequencies, where we trust this perturbation theory only up to 8%. Without four-phonon scattering, whose calculated rates are unsure once they are so high, the mean width would be 6.6%. The solution itself came to 0.67 W/(m K), as a mean over directions. That and the figures below may be far off, and count as no values. In our tests, crystals that were too anharmonic mostly came out at 0.4 to 0.9 times their measured conductivities, but CuI at 4 times. The force constants were fitted to the forces in 178 randomly displaced supercells, with Born charges found by perturbation theory with r²SCAN.", "The conductivity is the same in every direction, to within 0.1%.", "The heat capacity is 1.29 MJ/(m³ K). In displacements as large as classical thermal motion's, the cubic forces are 32% of the harmonic ones. The strongest bonds set that figure, which says little of a loosely held atom. Over all the modes, most of which carry little heat, the phonons' widths are on average 10.4% of their frequencies, and would be 6.6% without four-phonon scattering. Four-phonon collisions make 40% of the scattering of those that carry the heat.", "Half of the heat is carried by phonons below 18 cm⁻¹, and nine tenths below 68, in a spectrum that reaches 208 and whose widest gap runs from 145 to 167. Half is carried by free paths of over 27 nm, in modes that hold 0.44% of the heat capacity. Half is carried by phonons that are faster than 1.5 km/s, and half by those that live longer than 17 ps. These medians follow whichever modes still carry the heat, so more scattering can raise them.", "By frequency, in steps of 10 cm⁻¹ from zero, the shares of the heat are 21, 35, 13, 8, 6, 4, 4, 4 and 2%, with 3% above 90. By branch, counted from the lowest at each wavevector, the first 6 carry 33, 25, 12, 2, 6 and 4%, and the other 18 together 17%.", "These are the 8 modes with the largest shares of the heat on this mesh of 1,210 wavevectors, each with its number of equivalent wavevectors, its frequency, speed and lifetime, and their joint share: branch 1 at q = (1/11, 0, 0), ×4, 8 cm⁻¹, 1.8 km/s, 110 ps, 6.1%; branch 3 at q = (0, 0, 1/5), ×2, 17 cm⁻¹, 3.1 km/s, 61 ps, 5.8%; branch 2 at q = (1/11, 0, 0), ×4, 9 cm⁻¹, 1.7 km/s, 87 ps, 4.4%; branch 1 at q = (1/11, 0, 1/5), ×8, 9 cm⁻¹, 1.2 km/s, 84 ps, 3.9%; branch 2 at q = (1/11, 0, 1/5), ×8, 14 cm⁻¹, 1.8 km/s, 38 ps, 3.9%; branch 3 at q = (1/11, 0, 0), ×4, 15 cm⁻¹, 3.1 km/s, 15 ps, 2.6%; branch 1 at q = (1/11, 1/11, 1/5), ×8, 12 cm⁻¹, 1.3 km/s, 54 ps, 2.5%; branch 1 at q = (1/11, 1/11, 0), ×4, 8 cm⁻¹, 1.2 km/s, 100 ps, 2.3%. The modes nearest Γ also stand for the longer waves that the mesh misses, so their shares, and those of the lowest frequencies, depend on the mesh. The four-phonon rates are sampled at random, so the lifetime and share of a mode that is scattered mostly that way can be far off.", "It would be 73% higher without four-phonon scattering, the same with one isotope of each element, and the same by relaxation times, which treat every collision as resisting the flow. Tunnelling between modes gives 19% of it, or 0.12 W/(m K), which is left out of the shares of the heat above. Our own correction for the longest sound waves, which phono3py's mesh samples poorly, gives 13% of the conductivity. In grains of 100 nm, whose walls scatter every phonon, it is 0.50 W/(m K), or 75% as much. Of the heat in those grains, tunnelling aside, half is carried below 24 cm⁻¹ and nine tenths below 74, and the lowest three branches carry 58%. With the bulk crystal's tunnelling, the conductivity within such a grain is 0.52 W/(m K) along a, 0.52 along b and 0.48 along c. Tunnelling isn't calculated again for the mean values without four-phonon scattering, with one isotope of each element and in grains, but is held at 0.12 W/(m K).", "By the fitted force constants, the lowest optical mode at Γ is 26 cm⁻¹, moving the atoms mostly perpendicular to c, with 52% of its kinetic energy on Ag (28% on Ag2 and 24% on Ag1) and 41% on Te; and the lowest mode of the waves that double the cell, at the zone-boundary point q = (0, 0, 1), is 25 cm⁻¹, with 58% of its kinetic energy on Ag (31% on Ag2 and 27% on Ag1) and 42% on Te. Under 40 cm⁻¹ the fit can be off by tens of cm⁻¹, and can hide a weak instability.", "At 600 K its phonons are strongly damped. Heat then also shifts their frequencies, which is left out, and can change the value by a third or more.", "A separate calculation of its harmonic spectrum, by frozen waves, found no imaginary mode at its own wavevectors."]}, "run_times": {"this_property": ["Drawing of randomly displaced supercells: 1 s on 4 vCPUs (Intel Xeon).", "r²SCAN+rVV10 single point, 162 runs: from 10 s (32 atoms, 2×2×2 k-mesh) to 38 s (40 atoms, 16 k-points) on 16 vCPUs (AMD EPYC), summing to 45 min.", "r²SCAN+rVV10 single point, 20 runs (24 atoms, 9 k-points): 26 to 33 s each on 4 vCPUs (AMD EPYC), summing to 9.6 min.", "r²SCAN DFPT permittivity and Born charges with their ground state (8 atoms, 144 k-points, further k-points of its own for the field's response): 73 s on 16 vCPUs (AMD EPYC).", "phono3py and FourPhonon, phonon Boltzmann transport with three-phonon scattering and randomly sampled four-phonon processes, after a fit of force constants to given forces (8 atoms, 1,210 three-phonon q-points): 2.4 min on 16 vCPUs (Intel Xeon).", "Together these used 14 vCPU-hours."]}}